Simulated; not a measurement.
{"formula": "InGeF5", "space_group": "C2/m", "property": "relaxed structure and formation energy", "method": {"name": "r²SCAN+rVV10", "program": "dft", "known_error": "On layered crystals in our tests, it missed measured formation enthalpies by 0.08 eV per atom and volumes by 1.9% on average; but in 131 F-rich crystals, r²SCAN+rVV10, mostly without a U, made every volume smaller than the measured one, by 6% on average. Its competing phases and elements may have used any of our builds. Put on one zero, their energies agreed within 0.13 meV per atom in nine of ten, but about one magnetic run in fifty ended in another state."}, "notes": ["A learned potential took the relaxation's first steps, and DFT finished it. No distortion of lower symmetry was looked for, except any that an order of spins or orbitals brings, so the crystal may be unstable against one.", "The hull is built from a list of measured and predicted phases of these elements, in the same method. Most of those were relaxed by a learned potential and then loosely by DFT, which in a few left the potential's cell as it was.", "A label such as F1 counts that element's sites, in the structure's order.", "The formation energy is relative to fcc In, diamond Ge and F₂ molecules.", "Our list of phases has no other structure of this formula, so none was compared.", "The gap of a halide in r²SCAN+rVV10 is typically 25 to 35% too narrow, by our tests."], "caution": "Some of these results are doubtful; see the notes after them.", "structure": {"cell": {"a": 9.576, "b": 4.085, "c": 6.593, "beta": 124.91}, "sites": [["In", "2a", 0, 0, 0], ["Ge", "2d", 0, 0.5, 0.5], ["F", "2b", 0, 0.5, 0], ["F", "4i", 0.0513, 0, 0.3531], ["F", "4i", 0.2605, 0, 0.1714]], "relaxed_in": "r²SCAN+rVV10", "before_relaxation": {"source": "a calculated one from the Alexandria database", "space_group": "C2/m", "cell": {"a": 10.742, "b": 4.144, "c": 6.883, "beta": 128.7}, "sites": [["In", "2a", 0, 0, 0], ["Ge", "2d", 0, 0.5, 0.5], ["F", "2b", 0, 0.5, 0], ["F", "4i", 0.0057, 0, 0.3121], ["F", "4i", 0.2511, 0, 0.2405]]}}, "values": {"formation_energy_eV_per_atom": -2.418, "energy_above_hull_meV_per_atom": 158, "cohesive_energy_eV_per_atom": 4.01, "band_gap_eV": 3.01, "gap_is_direct": false, "least_direct_gap_eV": 4.03, "density_g_per_cm3": 4.43, "volume_Å3_per_atom": 15.11, "magnetic_order": "none", "dimensions_of_bonding": 2, "is_polar": false, "nearest_neighbours_Å": {"In–F": 2.04, "Ge–F": 2.07}, "neighbours": {"In": "6 F (2 at 2.04, 2 at 2.07 and 2 at 2.09 Å) [InF₆ octahedron]", "Ge": "6 F (2 at 2.07 and 4 at 2.43 Å, the nearest two 180° apart)", "F1": "2 In at 2.04 Å (180° apart)", "F2": "1 In at 2.09 Å and 2 Ge at 2.43 Å", "F3": "1 Ge at 2.07 Å and 1 In at 2.07 Å (Ge–F–In 147°)"}, "shortest_distances_of_other_pairs_Å": {"In–Ge": 3.88}, "lowest_mixture_of_other_formulas": [{"formula": "InF3", "space_group": "Pnma", "share_of_atoms": 0.571, "formation_energy_eV_per_atom": -2.841, "structure_is_by_analogy": true}, {"formula": "Ge3F8", "space_group": "P2_1/c", "share_of_atoms": 0.393, "formation_energy_eV_per_atom": -2.425, "structure_is_from": "the Materials Project"}, {"formula": "Ge", "share_of_atoms": 0.036}], "energy_above_that_mixture_meV_per_atom": 158}, "notes_on_the_results": {"notes": ["The crystal's relaxation moved far from the starting structure.", "Through its 6 F, In shares corners with 2 In (In–F–In 180°) and 6 Ge. Through its 6 F, Ge shares edges with 2 Ge, and corners with 6 In.", "The strongest bonds, judged by their lengths, form layers, and the shortest contact between those is Ge–F at 2.43 Å.", "The InF₃ in the mixture lies 9 meV per atom below a measured form, which is in space group R-3c (COD 1535574).", "No moments survive from a start with parallel spins.", "The band gap is indirect, from the zone-boundary point k = (0.5, 0.5, −0.5) to the zone-boundary point k = (0, 0, 0.5). The least direct gap lies at a point near k = (0.46, 0, −0.62). Here k is in the reciprocal axes of the conventional cell."]}, "run_times": {"relaxation_and_ground_state": ["The learned potential PET-MAD, first guess at the structure, which DFT may not use (7 atoms): 11 s on 4 vCPUs (Intel Xeon).", "r²SCAN+rVV10 single point (7 atoms, 96 k-points, spin-polarised): 8 s on 4 vCPUs (AMD EPYC).", "r²SCAN+rVV10 relaxation, 2 runs (7 atoms): 7 s (100 k-points, 2 steps) and 17 s (96 k-points, 9 steps) on 4 vCPUs (AMD EPYC).", "r²SCAN+rVV10 relaxation (7 atoms, 384 k-points, 2 steps): 9 s on 16 vCPUs (AMD EPYC).", "r²SCAN+rVV10 single point with band energies, 3 runs (7 atoms, 100 k-points): from 6 s (bands at 57 k-points) to 14 s (bands at 178 k-points) on 4 vCPUs, summing to 29 s.", "Together these used 7.2 vCPU-minutes."]}}